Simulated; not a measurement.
{"subject": "Diffusion of Li along the (10-12)[1-210] symmetric tilt boundary of Ru (hcp)", "series": ["Solutes and the host's own atoms diffusing along the (10-12)[1-210] symmetric tilt boundary of Ru (hcp), in which the moving element changes", "Diffusion of Li along grain boundaries of Ru (hcp), in which the boundary changes", "Diffusion of Li along the (10-12)[1-210] symmetric tilt boundary of metals, in which the host changes"], "method": "Plane-wave PAW r²SCAN, at a cutoff of 450 eV, with no spin–orbit coupling, zero-point energy, tunnelling or entropy. The periodic cell has 128 sites and one defect, 8.3 Å from its images. Its size is fixed, as are the atoms at its second boundary, 12.7 Å away. The perfect crystal's cell has 96 sites, and meshes that are about as dense. A learned potential proposed the defect's forms and the hops between them, some of several atoms at once, within about 4.5 Å of the boundary. An optimiser of ours then relaxed on r²SCAN's forces the forms that might be lowest, and the forms and saddles of the lowest routes, aiming at 0.03 eV/Å, on 6 k-points and with a Gaussian smearing of 0.25 eV. Those runs had no spin. It passed by those of the host's hops that the potential, corrected by the case's DFT results, put about 0.3 eV or more under their route's top. Hops in which atoms pass from site to site in a ring round the cell were left out. Each relaxed hop was traced from end to end, in steps that move no atom by more than about 1 Å, so a short one may have no points but its ends and its top. No frequencies were calculated. Each energy is a single point on 36 k-points, with a search for lower electronic states, extrapolated from a smearing of 0.15 eV. There the program solves a few k-points and interpolates to the rest, and the search's trials take a coarser mesh. The other methods are such single points on r²SCAN's deciding structures, on 36 k-points, scaled to their own volume of Ru: PBEsol (360 eV, lengths × 0.9954) and RPBE (360 eV, lengths × 1.0116). Lengths, charges and moments are r²SCAN's. A route is a chain of hops that carries Li on without end, at least partly along the named direction, and its migration barrier is its highest point over that defect's lowest form. A guest and its vacancy or extra atom travel together, within about half the cell's width, so routes on which they part are left out. Each activation energy counts from the lowest state in its own cell, so where the boundary binds the mover it can have a higher one than the crystal and still carry more. An activation energy adds the cost of forming that defect from the lowest state of Li in the same cell, with the host's atoms taken from or given to the perfect crystal.", "known_errors": "In random cases without a gap, a second search, twice as hard and on another potential, changed the easiest direction's value by 0.03 eV on average (2% of the mean value), and by over 0.1 eV in 4 of 32, and the other direction's by 0.02 eV on average (1% of the mean value), and by over 0.1 eV in 3 of 32. In tests, mostly of metals' grain boundaries, a new search in a cell of about twice the area changed the easiest direction's value by 0.15 eV on average (8% of the mean value), and by over 0.1 eV in 7 of 12, and the other direction's by 0.13 eV on average (6% of the mean value), and by over 0.1 eV in 3 of 11. One ordered boundary or interface at 0 K isn't a real one, which is more disordered and has many routes.", "lab_check": "This sort missed its lab check, of activation energies in metals. Differences between guests in one metal were off by 0.41 eV, or 148% of their measured size. Differences between metals' self-diffusion were off by 0.50 eV, or 54% of their measured size. Most guests' measurements are of the triple product, which includes segregation, and were compared with the route's top over the guest in the perfect crystal. The median of three of our higher-energy boundaries stood for a polycrystal. Each was taken in its easiest direction, though a real polycrystal needs the harder ones too.", "clean_boundary": {"method": "r²SCAN", "crystal": "hcp", "disorientation_deg": 84.59, "energy_J_m2": 0.97, "excess_volume_A": 0.09, "work_of_separation_J_m2": 5.69, "roomiest_hole_radius_A": 1.89, "roomiest_hole_radius_in_the_bulk_A": 1.89, "repeat_in_coincidence_cells": 1, "found_by": "A search of 2,447 trials on interatomic potentials, ranked by the learned PET-MAD, varied the grains' slide, the boundary's number of atoms and its repeat, at the crystal's composition. r²SCAN relaxed the lowest candidates, and this is the lowest of those that ended soundly, or the simplest that ties with it."}, "in_the_perfect_crystal": [{"defect": "Li on a site", "searched": {"PET-MAD": {"starts": 5, "forms": 1}, "r²SCAN": {"forms": 1}}, "forms": [{"form": "A", "Li": {"neighbours_A": {"Ru": [2.65, 2.65, 2.65, 2.65, 2.65, 2.65, 2.71, 2.71, 2.71, 2.71, 2.71, 2.72]}, "next_atom_beyond_those_A": 3.77, "Voronoi_volume_A3": 13.6, "from_the_nearest_Ru_site_A": 0.0, "Bader_charge_e": 0.83}, "over_the_lowest_form_eV": {"r²SCAN": 0.0}}], "lowest_form_over_the_lowest_state_of_Li_here_eV": {"r²SCAN": 0.0, "PBEsol": 0.0, "RPBE": 0.0}}, {"defect": "Li in place of Ru, with one Ru vacancy", "searched": {"PET-MAD": {"starts": 40, "forms": 9, "paths": 34}, "r²SCAN": {"forms": 8, "paths": 2, "further_tops_looked_at": 3}}, "forms": [{"form": "A", "Li": {"neighbours_A": {"Ru": [2.62, 2.62, 2.67, 2.67, 2.67, 2.7, 2.7, 2.7, 2.7, 2.75, 2.75]}, "next_atom_beyond_those_A": 3.71, "Voronoi_volume_A3": 14.9, "from_the_nearest_Ru_site_A": 0.07, "Bader_charge_e": 0.83}, "emptiest_Ru_site_before_it_was_emptied": {"neighbours_A": {"Ru": [2.64, 2.64, 2.64, 2.64, 2.64, 2.64, 2.7, 2.7, 2.7, 2.7, 2.7, 2.7]}, "next_atom_beyond_those_A": 3.78, "Voronoi_volume_A3": 13.5}, "nearest_atom_to_that_site_now_A": 2.57, "Li_to_that_A": 2.57, "over_the_lowest_form_eV": {"r²SCAN": 0.0}}, {"form": "B", "Li": {"neighbours_A": {"Ru": [2.64, 2.64, 2.64, 2.64, 2.67, 2.67, 2.69, 2.71, 2.73, 2.74, 2.79]}, "next_atom_beyond_those_A": 3.71, "Voronoi_volume_A3": 14.9, "from_the_nearest_Ru_site_A": 0.06, "Bader_charge_e": 0.83}, "emptiest_Ru_site_before_it_was_emptied": {"neighbours_A": {"Ru": [2.64, 2.64, 2.64, 2.64, 2.64, 2.64, 2.7, 2.7, 2.7, 2.7, 2.7, 2.7]}, "next_atom_beyond_those_A": 3.78, "Voronoi_volume_A3": 13.5}, "nearest_atom_to_that_site_now_A": 2.6, "Li_to_that_A": 2.65, "over_the_lowest_form_eV": {"r²SCAN": 0.06}}, {"form": "C", "Li": {"neighbours_A": {"Ru": [2.65, 2.65, 2.65, 2.65, 2.66, 2.66, 2.7, 2.7, 2.72, 2.72, 2.72, 2.72]}, "next_atom_beyond_those_A": 3.76, "Voronoi_volume_A3": 13.6, "from_the_nearest_Ru_site_A": 0.02, "Bader_charge_e": 0.83}, "emptiest_Ru_site_before_it_was_emptied": {"neighbours_A": {"Ru": [2.64, 2.64, 2.64, 2.64, 2.64, 2.64, 2.7, 2.7, 2.7, 2.7, 2.7, 2.7]}, "next_atom_beyond_those_A": 3.78, "Voronoi_volume_A3": 13.5}, "nearest_atom_to_that_site_now_A": 2.61, "Li_to_that_A": 4.7, "over_the_lowest_form_eV": {"r²SCAN": 0.1}}], "lowest_form_over_the_lowest_state_of_Li_here_eV": {"r²SCAN": 2.66, "PBEsol": 2.86, "RPBE": 2.48}, "main_hops": [{"hop": 1, "between_forms": ["A", "A"], "atoms_that_move_A": [["Li", 2.5]], "Li_at_the_top": {"neighbours_A": {"Ru": [2.41, 2.42, 2.42, 2.42]}, "next_atom_beyond_those_A": 2.97, "Voronoi_volume_A3": 17.0, "Bader_charge_e": 0.84}, "top_over_its_two_ends_eV": {"r²SCAN": [0.62, 0.62]}, "top_over_the_lowest_form_eV": {"r²SCAN": 0.62}}, {"hop": 2, "between_forms": ["A", "B"], "atoms_that_move_A": [["Ru", 2.64]], "Ru_at_the_top": {"neighbours_A": {"Li": [2.4], "Ru": [2.4, 2.47, 2.5]}, "next_atom_beyond_those_A": 2.84, "Voronoi_volume_A3": 17.1, "Bader_charge_e": -0.05}, "top_over_its_two_ends_eV": {"r²SCAN": [1.96, 1.9]}, "top_over_the_lowest_form_eV": {"r²SCAN": 1.96}}], "lowest_route_in_any_direction": {"hops_in_a_repeat": 6, "repeat_A": 4.26, "highest_hop": 2, "migration_barrier_eV": {"r²SCAN": 1.96, "PBEsol": 2.02, "RPBE": 1.83}}}, {"defect": "Li as an interstitial, or on a site beside an interstitial Ru atom", "searched": {"PET-MAD": {"starts": 35, "forms": 1, "paths": 8}, "r²SCAN": {"forms": 1, "paths": 1}}, "forms": [{"form": "A", "Li": {"neighbours_A": {"Ru": [2.07, 2.07, 2.07, 2.07, 2.07, 2.08]}, "next_atom_beyond_those_A": 3.3, "Voronoi_volume_A3": 8.9, "from_the_nearest_Ru_site_A": 1.89, "Bader_charge_e": 0.74}, "over_the_lowest_form_eV": {"r²SCAN": 0.0}}], "lowest_form_over_the_lowest_state_of_Li_here_eV": {"r²SCAN": 3.49, "PBEsol": 3.54, "RPBE": 3.48}, "main_hops": [{"hop": 1, "between_forms": ["A", "A"], "atoms_that_move_A": [["Li", 2.13]], "Li_at_the_top": {"neighbours_A": {"Ru": [1.91, 1.91, 1.92]}, "next_atom_beyond_those_A": 2.62, "Voronoi_volume_A3": 9.8, "Bader_charge_e": 0.76}, "top_over_its_two_ends_eV": {"r²SCAN": [0.9, 0.9]}, "top_over_the_lowest_form_eV": {"r²SCAN": 0.9}}], "lowest_route_in_any_direction": {"hops_in_a_repeat": 2, "repeat_A": 4.26, "highest_hop": 1, "migration_barrier_eV": {"r²SCAN": 0.9, "PBEsol": 0.92, "RPBE": 0.85}}}], "at_the_boundary": [{"defect": "Li on a site", "searched": {"PET-MAD": {"starts": 22, "forms": 6}, "r²SCAN": {"forms": 2}}, "forms": [{"form": "A", "Li": {"height_A": 0.0, "neighbours_A": {"Ru": [2.52, 2.52, 2.52, 2.52, 2.57, 2.57, 2.57, 2.57, 2.67, 2.74, 2.74]}, "next_atom_beyond_those_A": 3.48, "Voronoi_volume_A3": 12.6, "from_the_nearest_Ru_site_A": 0.11, "Bader_charge_e": 0.82}, "over_the_lowest_form_eV": {"r²SCAN": 0.0}}], "lowest_form_over_the_lowest_state_of_Li_here_eV": {"r²SCAN": 0.0, "PBEsol": 0.0, "RPBE": 0.0}}, {"defect": "Li in place of Ru, with one Ru vacancy", "searched": {"PET-MAD": {"starts": 122, "forms": 99, "paths": 383}, "r²SCAN": {"forms": 22, "paths": 16, "further_tops_looked_at": 24}}, "forms": [{"form": "A", "Li": {"height_A": 0.0, "neighbours_A": {"Ru": [2.49, 2.49, 2.51, 2.51, 2.55, 2.55, 2.56, 2.56, 2.64, 2.75]}, "next_atom_beyond_those_A": 3.44, "Voronoi_volume_A3": 12.9, "from_the_nearest_Ru_site_A": 0.11, "Bader_charge_e": 0.82}, "emptiest_Ru_site_before_it_was_emptied": {"height_A": 0.0, "neighbours_A": {"Ru": [2.53, 2.53, 2.53, 2.53, 2.59, 2.64, 2.64, 2.64, 2.64, 2.7, 2.7]}, "next_atom_beyond_those_A": 3.55, "Voronoi_volume_A3": 12.9}, "nearest_atom_to_that_site_now_A": 2.4, "Li_to_that_A": 2.72, "over_the_lowest_form_eV": {"r²SCAN": 0.0}}, {"form": "B", "Li": {"height_A": 0.0, "neighbours_A": {"Ru": [2.69, 2.69, 2.78, 2.78, 2.78, 2.78, 2.81, 2.81, 2.81, 2.81, 2.95, 2.95]}, "next_atom_beyond_those_A": 3.64, "Voronoi_volume_A3": 15.9, "from_the_nearest_Ru_site_A": 0.17, "Bader_charge_e": 0.85}, "emptiest_Ru_site_before_it_was_emptied": {"height_A": 0.0, "neighbours_A": {"Ru": [2.53, 2.53, 2.53, 2.53, 2.59, 2.64, 2.64, 2.64, 2.64, 2.7, 2.7]}, "next_atom_beyond_those_A": 3.55, "Voronoi_volume_A3": 12.9}, "nearest_atom_to_that_site_now_A": 2.42, "Li_to_that_A": 2.42, "over_the_lowest_form_eV": {"r²SCAN": 0.08}}, {"form": "C", "Li": {"height_A": 1.78, "neighbours_A": {"Ru": [2.47, 2.58, 2.59, 2.7, 2.72, 2.73, 2.8, 2.8, 2.83, 2.84, 2.88]}, "next_atom_beyond_those_A": 3.56, "Voronoi_volume_A3": 15.3, "from_the_nearest_Ru_site_A": 0.2, "Bader_charge_e": 0.84}, "emptiest_Ru_site_before_it_was_emptied": {"height_A": 0.0, "neighbours_A": {"Ru": [2.53, 2.53, 2.53, 2.53, 2.59, 2.64, 2.64, 2.64, 2.64, 2.7, 2.7]}, "next_atom_beyond_those_A": 3.55, "Voronoi_volume_A3": 12.9}, "nearest_atom_to_that_site_now_A": 2.36, "Li_to_that_A": 2.36, "over_the_lowest_form_eV": {"r²SCAN": 0.48}}, {"form": "D", "Li": {"height_A": 1.24, "neighbours_A": {"Ru": [2.51, 2.52, 2.55, 2.56, 2.59, 2.69, 2.71, 2.71, 2.78, 2.82, 2.83, 3.06]}, "next_atom_beyond_those_A": 3.5, "Voronoi_volume_A3": 13.6, "from_the_nearest_Ru_site_A": 0.3, "Bader_charge_e": 0.83}, "emptiest_Ru_site_before_it_was_emptied": {"height_A": 2.92, "neighbours_A": {"Ru": [2.6, 2.6, 2.63, 2.63, 2.63, 2.65, 2.65, 2.7, 2.7, 2.74, 2.74, 2.94]}, "next_atom_beyond_those_A": 3.77, "Voronoi_volume_A3": 13.6}, "nearest_atom_to_that_site_now_A": 2.3, "Li_to_that_A": 4.59, "over_the_lowest_form_eV": {"r²SCAN": 0.75}}, {"form": "E", "Li": {"height_A": 1.95, "neighbours_A": {"Ru": [2.45, 2.51, 2.53, 2.55, 2.57, 2.71, 2.73, 2.74, 2.92, 2.96, 2.97]}, "next_atom_beyond_those_A": 3.46, "Voronoi_volume_A3": 14.3, "from_the_nearest_Ru_site_A": 0.11, "Bader_charge_e": 0.83}, "emptiest_Ru_site_before_it_was_emptied": {"height_A": 1.95, "neighbours_A": {"Ru": [2.53, 2.53, 2.59, 2.6, 2.6, 2.67, 2.67, 2.7, 2.7, 2.81, 2.93, 2.93]}, "next_atom_beyond_those_A": 3.66, "Voronoi_volume_A3": 13.6}, "nearest_atom_to_that_site_now_A": 2.36, "Li_to_that_A": 2.73, "over_the_lowest_form_eV": {"r²SCAN": 0.8}}, {"form": "F", "Li": {"height_A": 1.38, "neighbours_A": {"Ru": [2.49, 2.6, 2.62, 2.69, 2.73, 2.73, 2.77, 2.78, 2.79, 2.82, 2.89]}, "next_atom_beyond_those_A": 3.42, "Voronoi_volume_A3": 15.2, "from_the_nearest_Ru_site_A": 0.37, "Bader_charge_e": 0.84}, "emptiest_Ru_site_before_it_was_emptied": {"height_A": 2.92, "neighbours_A": {"Ru": [2.6, 2.6, 2.63, 2.63, 2.63, 2.65, 2.65, 2.7, 2.7, 2.74, 2.74, 2.94]}, "next_atom_beyond_those_A": 3.77, "Voronoi_volume_A3": 13.6}, "nearest_atom_to_that_site_now_A": 2.28, "Li_to_that_A": 2.35, "over_the_lowest_form_eV": {"r²SCAN": 0.91}}, {"form": "G", "Li": {"height_A": 1.3, "neighbours_A": {"Ru": [2.55, 2.56, 2.57, 2.62, 2.64, 2.73, 2.73, 2.75, 2.75, 2.76, 2.99]}, "next_atom_beyond_those_A": 3.42, "Voronoi_volume_A3": 14.6, "from_the_nearest_Ru_site_A": 0.12, "Bader_charge_e": 0.83}, "emptiest_Ru_site_before_it_was_emptied": {"height_A": 1.31, "neighbours_A": {"Ru": [2.62, 2.64, 2.64, 2.65, 2.65, 2.67, 2.67, 2.7, 2.7, 2.71, 2.71, 2.81]}, "next_atom_beyond_those_A": 3.66, "Voronoi_volume_A3": 13.6}, "nearest_atom_to_that_site_now_A": 2.46, "Li_to_that_A": 2.71, "over_the_lowest_form_eV": {"r²SCAN": 1.06}}, {"form": "H", "Li": {"height_A": 2.8, "neighbours_A": {"Ru": [2.54, 2.58, 2.61, 2.63, 2.66, 2.67, 2.73, 2.77, 2.84, 2.9, 2.97]}, "next_atom_beyond_those_A": 3.66, "Voronoi_volume_A3": 15.5, "from_the_nearest_Ru_site_A": 0.17, "Bader_charge_e": 0.84}, "emptiest_Ru_site_before_it_was_emptied": {"height_A": 1.31, "neighbours_A": {"Ru": [2.62, 2.64, 2.64, 2.65, 2.65, 2.67, 2.67, 2.7, 2.7, 2.71, 2.71, 2.81]}, "next_atom_beyond_those_A": 3.66, "Voronoi_volume_A3": 13.6}, "nearest_atom_to_that_site_now_A": 2.48, "Li_to_that_A": 2.48, "over_the_lowest_form_eV": {"r²SCAN": 1.22}}], "lowest_form_over_the_lowest_state_of_Li_here_eV": {"r²SCAN": 1.47, "PBEsol": 1.58, "RPBE": 1.39}, "main_hops": [{"hop": 1, "between_forms": ["F", "H"], "atoms_that_move_A": [["Li", 2.18]], "Li_at_the_top": {"height_A": 2.11, "neighbours_A": {"Ru": [2.4, 2.43, 2.52, 2.6, 2.61]}, "next_atom_beyond_those_A": 2.95, "Voronoi_volume_A3": 17.0, "Bader_charge_e": 0.84}, "top_over_its_two_ends_eV": {"r²SCAN": [0.59, 0.29]}, "top_over_the_lowest_form_eV": {"r²SCAN": 1.51}}, {"hop": 2, "between_forms": ["E", "E"], "atoms_that_move_A": [["Li", 2.76]], "Li_at_the_top": {"height_A": 2.08, "neighbours_A": {"Ru": [2.26, 2.27, 2.37, 2.75, 2.75, 2.77]}, "next_atom_beyond_those_A": 3.25, "Voronoi_volume_A3": 16.7, "Bader_charge_e": 0.83}, "top_over_its_two_ends_eV": {"r²SCAN": [0.96, 0.96]}, "top_over_the_lowest_form_eV": {"r²SCAN": 1.75}}, {"hop": 3, "between_forms": ["E", "C"], "atoms_that_move_A": [["Ru", 2.28]], "Ru_at_the_top": {"height_A": 1.0, "neighbours_A": {"Li": [2.33], "Ru": [2.47, 2.5, 2.57, 2.77, 2.88, 2.96]}, "next_atom_beyond_those_A": 3.02, "Voronoi_volume_A3": 16.5, "Bader_charge_e": -0.09, "moment_muB": 0.51}, "top_over_its_two_ends_eV": {"r²SCAN": [1.13, 1.44]}, "top_over_the_lowest_form_eV": {"r²SCAN": 1.92}}, {"hop": 4, "between_forms": ["D", "G"], "atoms_that_move_A": [["Ru", 2.29]], "Ru_at_the_top": {"height_A": 2.13, "neighbours_A": {"Ru": [2.43, 2.45, 2.53, 2.55, 2.61]}, "next_atom_beyond_those_A": 2.93, "Voronoi_volume_A3": 16.8, "Bader_charge_e": 0.03}, "top_over_its_two_ends_eV": {"r²SCAN": [1.83, 1.51]}, "top_over_the_lowest_form_eV": {"r²SCAN": 2.58}}], "lowest_route_along_[1-210]": {"hops_in_a_repeat": 8, "repeat_A": {"[1-210]": 2.7, "[10-1-1]": 0.0}, "highest_hop": 3, "migration_barrier_eV": {"r²SCAN": 1.92, "PBEsol": 2.01, "RPBE": 1.77}}, "lowest_route_along_[10-1-1]": {"hops_in_a_repeat": 15, "repeat_A": {"[1-210]": 0.0, "[10-1-1]": 6.33}, "highest_hop": 4, "migration_barrier_eV": {"r²SCAN": 2.58, "PBEsol": 2.7, "RPBE": 2.35}}}, {"defect": "Li as an interstitial, or on a site beside an interstitial Ru atom", "searched": {"PET-MAD": {"starts": 136, "forms": 35, "paths": 400}, "r²SCAN": {"forms": 8, "paths": 8, "further_tops_looked_at": 3}}, "forms": [{"form": "A", "Li": {"height_A": 1.2, "neighbours_A": {"Ru": [2.07, 2.11, 2.19, 2.25, 2.32, 2.54]}, "next_atom_beyond_those_A": 2.84, "Voronoi_volume_A3": 10.8, "from_the_nearest_Ru_site_A": 1.5, "Bader_charge_e": 0.78}, "over_the_lowest_form_eV": {"r²SCAN": 0.0}}, {"form": "B", "Li": {"height_A": 1.15, "neighbours_A": {"Ru": [2.08, 2.15, 2.18, 2.24, 2.34, 2.38]}, "next_atom_beyond_those_A": 2.95, "Voronoi_volume_A3": 11.0, "from_the_nearest_Ru_site_A": 1.74, "Bader_charge_e": 0.78}, "over_the_lowest_form_eV": {"r²SCAN": 0.0}}, {"form": "C", "Li": {"height_A": 3.52, "neighbours_A": {"Ru": [2.16, 2.35, 2.35, 2.46, 2.46, 2.67, 2.74, 2.74, 2.86, 2.86]}, "next_atom_beyond_those_A": 3.16, "Voronoi_volume_A3": 12.3, "from_the_nearest_Ru_site_A": 0.6, "Bader_charge_e": 0.81}, "Ru_atom_farthest_off_a_site": {"height_A": 1.36, "neighbours_A": {"Li": [2.16], "Ru": [2.17, 2.46, 2.46, 2.47, 2.48]}, "next_atom_beyond_those_A": 2.95, "Voronoi_volume_A3": 12.3, "from_the_nearest_Ru_site_A": 1.37}, "Li_to_that_A": 2.16, "host_atoms_well_off_their_sites": 2, "over_the_lowest_form_eV": {"r²SCAN": 1.55}}, {"form": "D", "Li": {"height_A": 3.11, "neighbours_A": {"Ru": [2.04, 2.05, 2.06, 2.11, 2.11, 2.14]}, "next_atom_beyond_those_A": 3.13, "Voronoi_volume_A3": 9.0, "from_the_nearest_Ru_site_A": 1.81, "Bader_charge_e": 0.75}, "over_the_lowest_form_eV": {"r²SCAN": 1.75}}], "lowest_form_over_the_lowest_state_of_Li_here_eV": {"r²SCAN": 2.43, "PBEsol": 2.51, "RPBE": 2.36}, "main_hops": [{"hop": 1, "between_forms": ["A", "A"], "atoms_that_move_A": [["Li", 1.8]], "Li_at_the_top": {"height_A": 1.24, "neighbours_A": {"Ru": [1.96, 2.06]}, "next_atom_beyond_those_A": 2.3, "Voronoi_volume_A3": 10.9, "Bader_charge_e": 0.78}, "top_over_its_two_ends_eV": {"r²SCAN": [0.19, 0.19]}, "top_over_the_lowest_form_eV": {"r²SCAN": 0.19}}, {"hop": 2, "between_forms": ["D", "C"], "atoms_that_move_A": [["Li", 2.05], ["Ru", 1.5]], "Li_at_the_top": {"height_A": 3.58, "neighbours_A": {"Ru": [1.97, 1.99]}, "next_atom_beyond_those_A": 2.25, "Voronoi_volume_A3": 10.6, "Bader_charge_e": 0.77}, "top_over_its_two_ends_eV": {"r²SCAN": [0.79, 0.99]}, "top_over_the_lowest_form_eV": {"r²SCAN": 2.54}}], "lowest_route_along_[1-210]": {"hops_in_a_repeat": 2, "repeat_A": {"[1-210]": 2.7, "[10-1-1]": 0.0}, "highest_hop": 1, "migration_barrier_eV": {"r²SCAN": 0.19, "PBEsol": 0.19, "RPBE": 0.18}}, "lowest_route_along_[10-1-1]": {"hops_in_a_repeat": 4, "repeat_A": {"[1-210]": 2.7, "[10-1-1]": 6.33}, "highest_hop": 2, "migration_barrier_eV": {"r²SCAN": 2.54, "PBEsol": 2.63, "RPBE": 2.38}}}], "result": {"in the perfect crystal": {"carried_in_r²SCAN_by": "Li as an interstitial, or on a site beside an interstitial Ru atom", "activation_energy_eV": {"r²SCAN": 4.4, "PBEsol": 4.46, "RPBE": 4.32}}, "along [1-210]": {"carried_in_r²SCAN_by": "Li as an interstitial, or on a site beside an interstitial Ru atom", "activation_energy_eV": {"r²SCAN": 2.61, "PBEsol": 2.7, "RPBE": 2.54}}, "along [10-1-1]": {"carried_in_r²SCAN_by": "Li in place of Ru, with one Ru vacancy", "activation_energy_eV": {"r²SCAN": 4.05, "PBEsol": 4.28, "RPBE": 3.74}}, "easiest_top_over_the_lowest_state_in_the_perfect_crystal_eV": {"r²SCAN": 1.89, "PBEsol": 1.92, "RPBE": 1.9}, "easiest_direction_less_the_perfect_crystal_eV": {"r²SCAN": -1.78, "PBEsol": -1.76, "RPBE": -1.77}, "with_the_segregation_energy_counted": {"about": "That difference plus the segregation energy is the change in the activation energy of the flux of Li, while it's dilute and in equilibrium with the perfect crystal. A strongly bound one soon fills its sites, and then gains less.", "easiest_direction_less_the_perfect_crystal_eV": {"r²SCAN": -2.51, "PBEsol": -2.54, "RPBE": -2.42}, "agreement": "The methods agree on the sign. In r²SCAN, PBEsol and RPBE that flux has a lower activation energy along the boundary. They span 0.12 eV, or 5% of the largest."}, "log10_rates": {"about": "The common logarithm of (kT/h) exp(−E/kT), per second, with that activation energy as E. The prefactor is assumed, and entropies and correlation are left out, so it may be off by a few powers of ten.", "at_100_C": {"easiest direction": {"r²SCAN": -22.4, "PBEsol": -23.6, "RPBE": -21.4, "spread": 2.2}, "perfect crystal": {"r²SCAN": -46.5, "PBEsol": -47.3, "RPBE": -45.5, "spread": 1.8}}, "at_400_C": {"easiest direction": {"r²SCAN": -6.4, "PBEsol": -7.1, "RPBE": -5.9, "spread": 1.2}, "perfect crystal": {"r²SCAN": -19.8, "PBEsol": -20.2, "RPBE": -19.2, "spread": 1.0}}}}, "structures": {"of": "Li as an interstitial, or on a site beside an interstitial Ru atom, at the boundary, relaxed in r²SCAN", "cell_A": [[5.4082, 6.3328, 0.0], [-5.4082, 6.3328, 0.0], [0.0, 0.0, 25.3881]], "boundary_at_z_A": 12.69, "symbols": "Ru Ru Ru Ru Ru Ru Ru Ru Ru Ru Ru Ru Ru Ru Ru Ru Ru Ru Ru Ru Ru Ru Ru Ru Ru Ru Ru Ru Ru Ru Ru Ru Ru Ru Ru Ru Ru Ru Ru Ru Ru Ru Ru Ru Ru Ru Ru Ru Ru Ru Ru Ru Ru Ru Ru Ru Ru Ru Ru Ru Ru Ru Ru Ru Ru Ru Ru Ru Ru Ru Ru Ru Ru Ru Ru Ru Ru Ru Ru Ru Ru Ru Ru Ru Ru Ru Ru Ru Ru Ru Ru Ru Ru Ru Ru Ru Ru Ru Ru Ru Ru Ru Ru Ru Ru Ru Ru Ru Ru Ru Ru Ru Ru Ru Ru Ru Ru Ru Ru Ru Ru Ru Ru Ru Ru Ru Ru Ru Li", "lowest_form_A": [[-2.7, 10.18, 0.0], [-2.7, 7.59, 0.0], [-1.35, 12.03, 1.31], [-1.35, 9.3, 1.95], [-1.35, 9.3, 23.44], [-1.35, 12.03, 24.08], [0.0, 3.85, 0.0], [0.0, 1.26, 0.0], [1.35, 5.7, 1.31], [1.35, 2.97, 1.95], [1.35, 2.97, 23.44], [1.35, 5.7, 24.08], [0.0, 10.18, 0.0], [0.0, 7.59, 0.0], [1.35, 12.03, 1.31], [1.35, 9.3, 1.95], [1.35, 9.3, 23.44], [1.35, 12.03, 24.08], [2.7, 10.18, 0.0], [2.7, 7.59, 0.0], [4.06, 12.03, 1.31], [4.06, 9.3, 1.95], [4.06, 9.3, 23.44], [4.06, 12.03, 24.08], [-2.7, 7.3, 2.91], [-2.7, 11.05, 3.43], [-1.35, 9.06, 4.51], [-1.35, 6.47, 4.99], [-2.69, 10.79, 6.04], [-2.7, 8.18, 6.59], [-1.35, 12.5, 7.64], [-1.34, 9.92, 8.14], [-2.67, 7.88, 9.2], [-2.71, 11.67, 9.75], [-1.34, 9.68, 10.72], [-1.29, 6.91, 11.41], [-2.7, 8.82, 12.7], [-2.66, 11.44, 12.89], [-1.4, 7.08, 14.09], [-1.36, 9.71, 14.67], [-2.7, 11.7, 15.65], [-2.71, 7.94, 16.19], [-1.36, 9.94, 17.25], [-1.35, 12.53, 17.75], [-2.71, 8.21, 18.81], [-2.71, 10.8, 19.34], [-1.36, 6.48, 20.39], [-1.35, 9.07, 20.88], [-2.7, 11.06, 21.96], [-2.71, 7.31, 22.48], [0.0, 0.97, 2.91], [0.0, 4.72, 3.43], [1.36, 2.72, 4.52], [1.36, 0.14, 5.0], [0.0, 4.45, 6.03], [0.0, 1.85, 6.59], [1.38, 6.17, 7.61], [1.36, 3.58, 8.1], [0.0, 1.57, 9.21], [-0.03, 5.37, 9.55], [1.42, 3.12, 10.6], [1.37, 0.59, 11.38], [0.02, 2.5, 12.68], [-0.15, 5.08, 13.27], [1.35, 0.65, 14.02], [1.34, 3.36, 14.67], [-0.01, 5.36, 15.74], [-0.0, 1.6, 16.18], [1.35, 3.61, 17.26], [1.36, 6.2, 17.77], [-0.0, 1.87, 18.8], [-0.0, 4.47, 19.34], [1.35, 0.15, 20.39], [1.35, 2.74, 20.87], [-0.0, 4.73, 21.96], [-0.0, 0.98, 22.48], [0.0, 7.31, 2.9], [0.0, 11.06, 3.43], [1.35, 9.06, 4.51], [1.36, 6.47, 5.0], [0.0, 10.78, 6.06], [0.01, 8.19, 6.59], [1.36, 12.5, 7.65], [1.36, 9.92, 8.14], [0.01, 7.92, 9.23], [-0.01, 11.67, 9.77], [1.37, 9.71, 10.73], [1.4, 7.14, 11.32], [0.0, 8.84, 12.7], [-0.0, 11.43, 12.71], [1.36, 7.04, 14.08], [1.35, 9.7, 14.67], [-0.0, 11.7, 15.64], [-0.0, 7.96, 16.19], [1.35, 9.94, 17.25], [1.35, 12.52, 17.75], [-0.0, 8.2, 18.8], [-0.0, 10.8, 19.34], [1.35, 6.48, 20.39], [1.35, 9.07, 20.88], [-0.0, 11.06, 21.96], [-0.0, 7.31, 22.49], [2.71, 7.3, 2.9], [2.71, 11.05, 3.43], [4.06, 9.06, 4.52], [4.06, 6.47, 5.0], [2.7, 10.79, 6.05], [2.71, 8.19, 6.6], [4.04, 12.52, 7.58], [4.06, 9.92, 8.13], [2.74, 7.92, 9.23], [2.74, 11.67, 9.76], [4.09, 9.7, 10.72], [4.04, 6.93, 11.41], [2.73, 8.85, 12.7], [2.71, 11.43, 12.71], [4.07, 7.01, 14.03], [4.07, 9.67, 14.72], [2.7, 11.7, 15.66], [2.69, 7.93, 16.19], [4.05, 9.93, 17.27], [4.04, 12.53, 17.77], [2.7, 8.21, 18.81], [2.7, 10.8, 19.34], [4.05, 6.48, 20.38], [4.06, 9.07, 20.87], [2.7, 11.06, 21.96], [2.7, 7.31, 22.48], [0.9, 4.96, 11.49]], "top_of_the_easiest_route_A": [[-2.7, 10.18, 0.0], [-2.7, 7.59, 0.0], [-1.35, 12.03, 1.31], [-1.35, 9.3, 1.95], [-1.35, 9.3, 23.44], [-1.35, 12.03, 24.08], [0.0, 3.85, 0.0], [0.0, 1.26, 0.0], [1.35, 5.7, 1.31], [1.35, 2.97, 1.95], [1.35, 2.97, 23.44], [1.35, 5.7, 24.08], [0.0, 10.18, 0.0], [0.0, 7.59, 0.0], [1.35, 12.03, 1.31], [1.35, 9.3, 1.95], [1.35, 9.3, 23.44], [1.35, 12.03, 24.08], [2.7, 10.18, 0.0], [2.7, 7.59, 0.0], [4.06, 12.03, 1.31], [4.06, 9.3, 1.95], [4.06, 9.3, 23.44], [4.06, 12.03, 24.08], [-2.71, 7.3, 2.9], [-2.7, 11.05, 3.43], [-1.35, 9.06, 4.51], [-1.35, 6.47, 4.98], [-2.69, 10.79, 6.04], [-2.71, 8.19, 6.59], [-1.35, 12.5, 7.65], [-1.35, 9.92, 8.14], [-2.7, 7.9, 9.22], [-2.73, 11.67, 9.76], [-1.35, 9.69, 10.73], [-1.35, 7.02, 11.34], [-2.71, 8.82, 12.7], [-2.77, 11.42, 12.69], [-1.4, 7.07, 14.1], [-1.35, 9.71, 14.67], [-2.7, 11.69, 15.66], [-2.7, 7.93, 16.19], [-1.35, 9.94, 17.26], [-1.35, 12.52, 17.75], [-2.7, 8.2, 18.82], [-2.7, 10.8, 19.34], [-1.35, 6.48, 20.4], [-1.35, 9.07, 20.88], [-2.7, 11.06, 21.96], [-2.71, 7.31, 22.49], [0.0, 0.97, 2.91], [0.0, 4.72, 3.42], [1.35, 2.73, 4.51], [1.35, 0.14, 5.0], [0.0, 4.46, 6.03], [0.0, 1.85, 6.59], [1.4, 6.19, 7.57], [1.36, 3.58, 8.11], [0.0, 1.58, 9.23], [0.0, 5.37, 9.46], [1.4, 3.26, 10.66], [1.37, 0.6, 11.39], [0.0, 2.51, 12.68], [0.01, 5.1, 13.41], [1.36, 0.64, 14.01], [1.35, 3.33, 14.7], [0.0, 5.36, 15.81], [0.0, 1.6, 16.17], [1.36, 3.59, 17.28], [1.38, 6.19, 17.79], [0.0, 1.87, 18.8], [0.0, 4.47, 19.35], [1.35, 0.15, 20.39], [1.35, 2.74, 20.88], [0.0, 4.73, 21.96], [0.0, 0.98, 22.48], [0.0, 7.31, 2.89], [0.0, 11.06, 3.43], [1.35, 9.06, 4.51], [1.36, 6.47, 4.98], [0.0, 10.78, 6.06], [0.0, 8.19, 6.59], [1.36, 12.5, 7.65], [1.36, 9.92, 8.14], [0.0, 7.93, 9.22], [0.0, 11.67, 9.77], [1.36, 9.69, 10.73], [1.35, 7.01, 11.35], [0.0, 8.83, 12.7], [0.0, 11.41, 12.7], [1.4, 7.07, 14.1], [1.36, 9.71, 14.67], [0.0, 11.7, 15.64], [0.0, 7.96, 16.2], [1.36, 9.94, 17.26], [1.35, 12.52, 17.75], [0.0, 8.2, 18.81], [0.0, 10.8, 19.34], [1.35, 6.48, 20.4], [1.35, 9.07, 20.88], [0.0, 11.06, 21.96], [0.0, 7.31, 22.49], [2.71, 7.3, 2.9], [2.7, 11.05, 3.43], [4.06, 9.06, 4.51], [4.06, 6.47, 5.0], [2.7, 10.79, 6.04], [2.71, 8.19, 6.58], [4.01, 12.52, 7.57], [4.05, 9.91, 8.11], [2.7, 7.9, 9.22], [2.73, 11.67, 9.76], [4.0, 9.59, 10.66], [4.04, 6.93, 11.39], [2.72, 8.82, 12.7], [2.78, 11.42, 12.69], [4.05, 6.97, 14.01], [4.06, 9.67, 14.7], [2.7, 11.69, 15.66], [2.7, 7.93, 16.19], [4.05, 9.93, 17.27], [4.04, 12.53, 17.79], [2.71, 8.2, 18.82], [2.7, 10.8, 19.34], [4.06, 6.48, 20.39], [4.06, 9.07, 20.88], [2.7, 11.06, 21.96], [2.71, 7.31, 22.48], [-0.01, 4.91, 11.46]]}, "run_times": ["search for forms and paths on the learned potential PET-MAD, 22 runs (95 to 129 atoms): 2 to 1,284 s each on 8 vCPUs (AMD EPYC, Intel Xeon).", "search for forms and paths on the learned potential PET-MAD, 2 runs (127 to 129 atoms): 1,411 to 4,464 s each on 16 vCPUs (AMD EPYC).", "force constants on the learned potential PET-MAD, from which DFT's optimiser starts, 20 runs (127 to 129 atoms): 31 to 189 s each on 8 vCPUs (AMD EPYC, Intel Xeon).", "r²SCAN relaxations of forms, paths and saddles in the DFT code, 22 runs (127 to 129 atoms): 13 to 144 s each on one H100.", "r²SCAN single point, with a search for lower electronic states, in the DFT code, 19 runs (127 to 129 atoms): 40 to 63 s each on one H100.", "PBEsol stresses of the perfect crystal, for its lattice, in the DFT code (2 atoms): 13 s on 16 vCPUs (AMD EPYC).", "PBEsol single point, with a search for lower electronic states, in the DFT code, 8 runs (127 to 129 atoms): 21 to 29 s each on one H100.", "RPBE stresses of the perfect crystal, for its lattice, in the DFT code (2 atoms): 13 s on 16 vCPUs (AMD EPYC).", "RPBE single point, with a search for lower electronic states, in the DFT code, 8 runs (127 to 129 atoms): 21 to 35 s each on one H100.", "r²SCAN single point, with a search for lower electronic states, in the DFT code (128 atoms): 682 s on 16 vCPUs (AMD EPYC).", "PBEsol single point, with a search for lower electronic states, in the DFT code (128 atoms): 284 s on 16 vCPUs (AMD EPYC).", "RPBE single point, with a search for lower electronic states, in the DFT code (128 atoms): 331 s on 16 vCPUs (AMD EPYC).", "r²SCAN relaxations of forms, paths and saddles in the DFT code, 12 runs (95 to 97 atoms): 224 to 643 s each on 8 vCPUs (AMD EPYC 9755).", "r²SCAN single point, with a search for lower electronic states, in the DFT code, 9 runs (95 to 97 atoms): 676 to 1,636 s each on 8 vCPUs (AMD EPYC, AMD EPYC 9755).", "PBEsol single point, with a search for lower electronic states, in the DFT code, 7 runs (95 to 97 atoms): 238 to 527 s each on 8 vCPUs (AMD EPYC, AMD EPYC 9755).", "RPBE single point, with a search for lower electronic states, in the DFT code, 7 runs (95 to 97 atoms): 251 to 554 s each on 8 vCPUs (AMD EPYC, AMD EPYC 9755)."]}